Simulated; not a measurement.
{"formula": "CuH", "space_group": "P6_3mc", "property": "refractive index and optical absorption", "method": {"name": "r²SCAN by independent particles, moved to HSE06's gap, without excitons, local fields, phonons or spin–orbit coupling", "program": "dft", "known_error": "In our tests on 54 crystals with direct gaps over 1.2 eV, it missed the refractive index measured below the gap by 3% on average, while Abbe numbers were about a quarter too high, and absorption near the edge was often only half the measured."}, "notes": ["The onsets share the error of HSE06's gap. In our tests on 80 compounds of Cu or Ag, HSE06 missed the measured gap by 0.35 eV on average, and was usually too narrow.", "Coordinates of k are in the reciprocal axes of the conventional cell."], "caution": "The crystal's structure or ground state is in some doubt; see the notes after the results.", "values": {"refractive_index_at_long_wavelengths": 3.16, "electronic_permittivity": 9.99, "refractive_index_at_589_nm": 3.65, "refractive_index_at_589_nm_by_polarisation": {"across c": 3.64, "along c": 3.69}, "birefringence_at_long_wavelengths": 0.064, "birefringence_at_589_nm": 0.049, "abbe_number": null, "onset_of_direct_absorption_at_1_per_μm_eV": 2.43, "onset_above_band_gap_eV": 0.94, "onset_of_direct_absorption_at_10_per_μm_eV": 2.63, "direct_absorption_at_589_nm_per_μm": 0, "efficiency_of_an_ideal_solar_cell_0.5_μm_thick_by_direct_absorption_percent": 7.5}, "structure": {"cell": {"a": 2.83, "c": 4.539}, "sites": [["Cu", "2b", "1/3", "2/3", 0], ["H", "2b", "1/3", "2/3", 0.3802]], "relaxed_in": "r²SCAN", "starting_structure": "a measured one from the Crystallography Open Database"}, "ground_state": {"method": "r²SCAN", "program": "dft", "energy_above_hull_meV_per_atom": 116, "magnetic_order": "none"}, "notes_on_the_results": {"notes": ["Every transition is moved up by 0.74 eV, which makes the least direct gap 2.43 eV, as in HSE06. The band gap in HSE06 is 1.49 eV, and without phonons nothing is absorbed between the two.", "The transition across r²SCAN's least direct gap, at a point near k = (0.33, 0.32, 0), is allowed: its Kane energy 2|p|²/m is 3.97 eV, as a mean over polarisations (6.0 across c and 0.00 along c).", "Some polarisation reaches 1 per μm at 2.43 eV, and at 2.98 eV all of them do, a spread of 0.54 eV. By axis, it is first reached at 2.43 eV across c and 2.98 eV along c.", "Up to 9 eV, the mean ε₂, smoothed, has a peak of 29 at 3.8 eV.", "The mean index rises by 0.6183 from 656 to 486 nm, for an Abbe number of 4.3, which doesn't count, since the crystal absorbs at or near those wavelengths.", "Sunlight (AM1.5G) offers 29.3 mA/cm² above the band gap of 1.49 eV, of which a film 500 nm thick on a mirror, with no reflection at its front, absorbs 7.1 by direct transitions. With only the radiative loss of a perfect absorber with that gap, a film's efficiency would be 7.5%. With so indirect a gap a real film also absorbs with a phonon's help, as silicon does, and could be far more efficient.", "The remaining notes are on the crystal's structure and ground state.", "Its volume ends 6% smaller than in the measured structure from which it began, which is beyond the usual error.", "Learned potentials relaxed some other structures of this formula and put them higher, and DFT didn't calculate them, so one may still be lower.", "At its size, the gap in r²SCAN is typically 20 to 40% too narrow, by our tests, and can be under half the real one."]}, "run_times": {"this_property": ["HSE06 single point with band energies (4 atoms, 600 k-points, bands at 3 k-points): 8 s on 16 vCPUs (AMD EPYC).", "r²SCAN single point with independent-particle optics, 2 runs (4 atoms, 1,176 k-points): 5 s (1 k-point for the optics, 6 empty bands) and 1.9 min (10 empty bands) on 4 vCPUs (AMD EPYC).", "Together these used 10 vCPU-minutes."]}}